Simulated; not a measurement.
{"formula": "C20H26N4", "space_group": "P-1", "property": "spin–orbit splittings at the band edges", "method": {"name": "r²SCAN with spin–orbit coupling", "program": "dft", "known_error": "In our tests on 11 semiconductors with no atom heavier than tellurium, r²SCAN's split-off energies were typically 5% under the measured ones (in Carrier and Wei, arXiv:cond-mat/0403409), while its gaps are usually too narrow, and its spin splittings have had only one test against measurement (Sakano et al., arXiv:1205.3005)."}, "notes": ["The bands, and so the gap, were made self-consistent with spin–orbit coupling, with no atom moved.", "The crystal has an inversion, which with time reversal keeps every level twofold, so no band's spins are split.", "Coordinates of k are in the reciprocal axes of the conventional cell.", "The remaining notes are on the crystal's structure and ground state.", "In a crystal of molecules, the gap in r²SCAN+rVV10 was typically 35 to 45% narrower than by G₀W₀ in our tests."], "structure": {"cell": {"a": 6.785, "b": 7.72, "c": 9.708, "alpha": 67.97, "beta": 90.55, "gamma": 64.77}, "sites": [["C", "2i", 0.0136, 0.3966, 0.3772], ["C", "2i", 0.1092, 0.5123, 0.2821], ["C", "2i", 0.176, 0.0268, 0.1297], ["C", "2i", 0.2488, 0.3811, 0.2208], ["C", "2i", 0.3114, 0.4907, 0.9548], ["C", "2i", 0.3357, 0.0021, 0.2562], ["C", "2i", 0.3676, 0.8164, 0.4033], ["C", "2i", 0.3802, 0.4359, 0.1078], ["C", "2i", 0.4304, 0.5532, 0.8484], ["C", "2i", 0.4377, 0.0368, 0.7855], ["H", "2i", 0.0155, 0.0518, 0.1619], ["H", "2i", 0.0817, 0.67, 0.258], ["H", "2i", 0.1063, 0.5581, 0.5544], ["H", "2i", 0.163, 0.4859, 0.9182], ["H", "2i", 0.1484, 0.1606, 0.0239], ["H", "2i", 0.2104, 0.8392, 0.4395], ["H", "2i", 0.2459, 0.8845, 0.1091], ["H", "2i", 0.329, 0.0393, 0.7001], ["H", "2i", 0.3614, 0.1912, 0.7888], ["H", "2i", 0.3725, 0.5993, 0.7297], ["H", "2i", 0.439, 0.6734, 0.3838], ["H", "2i", 0.4493, 0.9207, 0.8963], ["H", "2i", 0.4828, 0.797, 0.4939], ["N", "2i", 0.0884, 0.2073, 0.3773], ["N", "2i", 0.2333, 0.1974, 0.2829]], "relaxed_in": "r²SCAN+rVV10", "starting_structure": "a measured one from the Crystallography Open Database"}, "values": {"r²SCAN_gap_without_the_coupling_eV": 4.11, "r²SCAN_gap_with_the_coupling_eV": 4.11, "valence_top_at": "zone-boundary point k = (0.5, 0, −0.5)", "conduction_bottom_at": "Γ", "valence_spin_splitting_meV": 0, "valence_spin_splitting_coefficient_α_eV_Å": 0, "conduction_spin_splitting_meV": 0, "conduction_spin_splitting_coefficient_α_eV_Å": 0}, "ground_state": {"method": "r²SCAN+rVV10", "program": "dft", "energy_above_hull_meV_per_atom": 154, "magnetic_order": "none"}, "notes_on_the_results": {"notes": ["Without the coupling, neither edge is a threefold level that lies clear of the other bands, so no split-off energy is given.", "The remaining notes are on the crystal's structure and ground state.", "Its volume ends 8% smaller than in the measured structure from which it began. The calculation leaves out thermal and zero-point expansion."]}, "run_times": {"this_property": ["r²SCAN single point, 2 runs (50 atoms): 6 s (24 k-points) and 12 s (100 k-points) on 16 vCPUs (AMD EPYC).", "r²SCAN single point with band energies, 3 runs (50 atoms, 24 k-points): from 7 s (bands at 29 k-points) to 14 s (bands at 105 k-points) on 16 vCPUs (AMD EPYC), summing to 29 s.", "r²SCAN+SOC single point with band energies (50 atoms, 24 k-points, with a search for the band edges over many further k-points): 18 s on 16 vCPUs (AMD EPYC).", "Together these used 17 vCPU-minutes."]}}